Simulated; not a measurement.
{"formula": "BaCu2P2S6", "space_group": "P-1", "property": "Seebeck coefficient against doping and temperature", "of": {"carriers": "electrons"}, "method": {"name": "Boltzmann equation at a constant relaxation time, on r²SCAN's bands with spin–orbit coupling", "program": "The DFT code and BoltzTraP2 26.3.1", "known_error": "In our only tests with gaps over 1 eV in r²SCAN, on three oxides and TiCoSb, whose gaps reach 2.2 eV, it fell short of all 14 measured coefficients, typically by a third."}, "notes": ["BoltzTraP2 interpolated the bands from 568 k-points that symmetry leaves distinct, and misses further points near the edges by about 1 meV.", "Each mass is that of one parabolic band with as many electrons and the same conductivity or Seebeck coefficient.", "The values without an axis are for grains of all orientations side by side. In so low a symmetry the axes are the conductivity's principal ones, which are found anew at each doping and temperature.", "While one sign of carrier conducts, the coefficient depends on how the relaxation time changes with energy, and not on its length. The second set of values has scattering in proportion to the density of states, which in doped crystals missed measurements by more, nearly always falling short, and sometimes had the wrong sign.", "The highest power factor is sought among the dopings of 10¹⁷ to 10²¹ per cm³ that give the coefficient the carriers' own sign, and leave the Fermi level within 0.5 eV of the gap.", "Doping only moves the Fermi level in the static crystal's bands, which is crude at 10²¹ per cm³. Phonon drag and polarons are left out, and whether the crystal can be so doped or so heated isn't calculated.", "The remaining notes are on the crystal's structure and ground state.", "r²SCAN puts Cu's and Ag's filled d levels too high, so such a compound's gap is typically 0.6 to 1.1 eV too narrow, and can close."], "structure": {"cell": {"a": 6.139, "b": 6.161, "c": 8.112, "alpha": 70.87, "beta": 80.43, "gamma": 62.43}, "sites": [["Ba", "1a", 0, 0, 0], ["Cu", "2i", 0.2182, 0.0914, 0.3797], ["P", "2i", 0.4997, 0.5032, 0.3581], ["S", "2i", 0.195, 0.8228, 0.6596], ["S", "2i", 0.1921, 0.4873, 0.3172], ["S", "2i", 0.4969, 0.8434, 0.2115]], "relaxed_in": "r²SCAN", "starting_structure": "a calculated one from the Alexandria database"}, "values": {"net_doping_per_cm3": [1e+18, 1e+19, 1e+20, 1e+21], "seebeck_coefficient_microvolt_per_K": {"300 K": [-572, -375, -191, -57], "600 K": [-665, -467, -273, -99], "900 K": [-710, -512, -315, -126]}, "seebeck_coefficient_with_scattering_by_density_of_states_microvolt_per_K": {"300 K": [-500, -306, -133, -30], "600 K": [-602, -405, -214, -59], "900 K": [-655, -457, -262, -84]}, "seebeck_coefficient_by_axis_microvolt_per_K": {"best conducting": {"300 K": [-573, -377, -193, -60], "600 K": [-669, -471, -277, -102], "900 K": [-713, -515, -318, -128]}, "second": {"300 K": [-570, -373, -188, -50], "600 K": [-658, -460, -265, -98], "900 K": [-705, -507, -310, -131]}, "third": {"300 K": [-572, -375, -190, -57], "600 K": [-666, -468, -273, -92], "900 K": [-708, -510, -312, -115]}}, "conductivity_over_relaxation_time_1e18_per_ohm_m_s": {"300 K": [0.033, 0.33, 3.3, 28], "600 K": [0.03, 0.3, 3.0, 25], "900 K": [0.026, 0.26, 2.6, 22]}, "conductivity_over_relaxation_time_by_axis_1e18_per_ohm_m_s": {"best conducting": {"300 K": [0.05, 0.5, 5.0, 45], "600 K": [0.047, 0.47, 4.6, 41], "900 K": [0.042, 0.41, 4.1, 36]}, "second": {"300 K": [0.027, 0.27, 2.6, 21], "600 K": [0.023, 0.23, 2.3, 19], "900 K": [0.02, 0.2, 1.9, 16]}, "third": {"300 K": [0.022, 0.22, 2.2, 18], "600 K": [0.02, 0.2, 2.0, 17], "900 K": [0.017, 0.17, 1.7, 14]}}, "fermi_level_above_the_conduction_band_bottom_eV": {"300 K": [-0.1, -0.04, 0.03, 0.17], "600 K": [-0.27, -0.15, -0.02, 0.16], "900 K": [-0.46, -0.28, -0.1, 0.13]}, "conductivity_mass_in_electron_masses": {"300 K": [0.85, 0.85, 0.86, 1.0], "600 K": [0.94, 0.94, 0.95, 1.1], "900 K": [1.1, 1.1, 1.1, 1.3]}, "seebeck_mass_in_electron_masses": {"300 K": [1.8, 1.8, 1.9, 1.9], "600 K": [1.9, 1.9, 1.9, 1.8], "900 K": [1.8, 1.8, 1.8, 1.6]}, "highest_power_factor_over_relaxation_time_1e10_W_per_m_K2_s": {"300 K": 13, "600 K": 30, "900 K": 40}, "doping_at_that_power_factor_per_cm3": {"300 K": 3e+20, "600 K": 4e+20, "900 K": 5e+20}, "seebeck_coefficient_at_that_power_factor_microvolt_per_K": {"300 K": -128, "600 K": -158, "900 K": -178}, "gap_of_these_bands_eV": 2.04}, "ground_state": {"method": "r²SCAN", "program": "dft", "energy_above_hull_meV_per_atom": 77, "magnetic_order": "none"}, "notes_on_the_results": {"notes": ["The bands have a gap of 2.04 eV, against a gap of 2.05 eV without spin–orbit coupling.", "Within 0.3 eV of their bottom, the conduction bands have minima at a point near k = (0.31, −0.28, 0.13) (2 valleys) and at the zone-boundary point k = (0, 0, 0.5) (one valley, 0.03 eV higher). Here k is in the reciprocal axes of the conventional cell. Valleys with a barrier of under 15 meV between them count as one."]}, "run_times": {"this_property": ["r²SCAN+SOC single point with band energies, 3 runs (11 atoms, 40 k-points): from 44 s (bands at 76 k-points) to 69 s (bands at 299 k-points) on 16 vCPUs (Intel Xeon), summing to 2.7 min.", "BoltzTraP2, band interpolation and Boltzmann transport (11 atoms, 12 bands, 568 irreducible k-points): 8 s on 4 vCPUs (AMD EPYC).", "BoltzTraP2, band interpolation and search for valleys (11 atoms, 12 bands, 568 irreducible k-points): 6 s on 4 vCPUs (AMD EPYC).", "Together these used 44 vCPU-minutes."]}}